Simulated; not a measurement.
{"material": "amorphous Si₆₇Zr₁₈Al₁₅ oxide", "family": "silicate glasses and oxynitrides", "design": {"base": "Si", "second": "Al", "second_percent": 15, "third": "Zr", "third_percent": 18, "fourth": null, "fourth_percent": 0, "nitrogen": 0}, "nominal_atomic_percent": {"Al": 5.13, "O": 65.81, "Si": 22.91, "Zr": 6.15}, "method": "The learned potential PET-MAD-S 1.6 cooled 6 melts of about 101 atoms (starting temperature 3900 to 4200 K) at 85 to 93 K/ps, with its pressure corrected to DFT's, to 45% of their starting temperature, and then to 300 K in a few ps. r²SCAN+rVV10 then relaxed each glass's atoms and volume at 0 K. Springs kept the hot anions from pairing. So fast a quench leaves more disorder than a real glass has, and the composition may really crystallise or unmix. VASP then calculated the cells in r²SCAN+rVV10 at one k-point, without spin. A cell counts as relaxed if no force is over 0.15 eV/Å. A learned potential proposes how the ions follow a strain or a field, and directions in which it slides are pinned. That can leave one cell's modulus a fifth too high. The moduli are Voigt's averages, an upper bound. Neighbours are counted within 1.32 times the cation's usual distance to its three nearest anions, and their means are over the cations. The mean bond length averages each kind of bond's median. The formation energy is from the elements' crystals and molecules, whose runs had their own cutoff and k-meshes, with no correction. The electrons' responses are plain r²SCAN's. The spectrum is of independent electrons on a finer mesh, with the empty bands raised by HSE06's shift. Tauc's line is fitted where α is 30,000 to 200,000 per cm, and no gap is given where it ends well below the cells' lowest transitions. The index is at 633 nm, from ε∞ in a finite field, with that spectrum's dispersion.", "check_against_measurements": {"summary": "Against measurements on dense films and bulk glasses of oxides and oxynitrides, this method's mean error, and its root-mean-square error in a change, were: density 1% low and 5% (45 cases); Young's modulus 18% low and 21% (29 cases); index 1% high and 3% (34 cases); dielectric constant κ 3% low and 37% (76 cases); Tauc gap 13% low and 23% (31 cases, and 1 with no value). Over amorphous materials of all sorts, they were 1% high and 2% for 50 bond lengths, and 1% high and 13% for 53 coordination numbers. No formation energy or thermal conductivity was compared.", "properties": {"density": {"bar": "met", "least_change_taken_as_resolved": "12%"}, "Young's modulus": {"bar": "missed, with an error in a change of 21% (23% among films), against a bar of 11% and 64% for predicting no change", "least_change_taken_as_resolved": "26%"}, "refractive index": {"bar": "missed, with an error in a change of 4.1% among films, against a bar of 3.5% and 19% for predicting no change", "least_change_taken_as_resolved": "7%"}, "dielectric constant κ": {"bar": "missed, with an error in a change of 37% (45% among films), against a bar of 15% and 90% for predicting no change", "least_change_taken_as_resolved": "57%"}, "Tauc gap": {"bar": "missed, with an error in a change of 23%, against a bar of 9% and 39% for predicting no change", "least_change_taken_as_resolved": "26%"}, "mean bond length": {"bar": "missed, with an error in a change of 2.7% among films, against a bar of 2% and 22% for predicting no change", "least_change_taken_as_resolved": "4%"}, "mean coordination number": {"bar": "missed, with an error in a change of 13% (15% among films), against a bar of 10% and 69% for predicting no change", "least_change_taken_as_resolved": "17%"}}}, "density_g_per_cm3": {"mean": 2.787, "standard_error": 0.019, "cells": 6}, "youngs_modulus_gpa": {"mean": 69.406, "standard_error": 3.691, "cells": 5}, "refractive_index": {"mean": 1.595, "standard_error": 0.005, "cells": 4}, "static_dielectric_constant": {"mean": 5.837, "standard_error": 0.1, "cells": 4}, "tauc_gap_ev": {"mean": 5.815, "standard_error": 0.145, "cells": 4}, "mean_coordination": {"mean": 4.309, "standard_error": 0.028, "cells": 6}, "mean_bond_length_angstrom": {"mean": 1.751, "standard_error": 0.009, "cells": 6}, "formation_energy_ev_per_atom": {"mean": -3.085, "standard_error": 0.004, "cells": 6}, "reuss_lower_bound_on_youngs_modulus_gpa": 63.35, "neighbours": {"Al": {"O": {"number": 4.219, "median_distance_angstrom": 1.78}}, "O": {"Al": {"number": 0.339, "median_distance_angstrom": 1.78}, "Si": {"number": 1.389, "median_distance_angstrom": 1.621}, "Zr": {"number": 0.513, "median_distance_angstrom": 2.084}}, "Si": {"O": {"number": 4.007, "median_distance_angstrom": 1.621}}, "Zr": {"O": {"number": 5.514, "median_distance_angstrom": 2.084}}}, "spectrum": {"note": "Near and below the gap it includes the defect states that so fast a quench leaves.", "photon_energy_ev": [4.8, 5.3, 5.8, 6.3, 6.8, 7.3, 7.8, 8.3, 8.8], "epsilon_2": [0.0, 0.0, 0.014, 0.131, 0.442, 0.865, 1.146, 1.31, 1.448]}, "notes_on_the_results": {"remarks": ["Cell 4 gave no elastic constants. They came out unstable, which this method's noise can cause.", "HSE06's highest filled and lowest empty levels at Γ, which may be a defect's, lie 5.64, 5.21, 6.09, 5.55 eV apart in the cells. It puts the six levels on each side of the gap 1.22 eV further apart, on average, than r²SCAN does.", "Tauc's line is fitted to the cells' mean r²SCAN spectrum of independent electrons, raised by that much, where α is 30,000 to 200,000 cm⁻¹. α first reaches 10,000 cm⁻¹ at 6.15 eV and 100,000 cm⁻¹ at 6.95 eV.", "The cells' own indices are 1.588, 1.588, 1.611, 1.595, and those cells' mean density is 2.795 g/cm³."]}, "run_times": ["melt and quench on the learned potential PET-MAD-S 1.6 (with VASP's single points, to correct its pressure), 6 runs (97 to 102 atoms): 4,701 to 4,982 s each on 4 vCPUs (AMD EPYC).", "r²SCAN+rVV10 relaxation in VASP, 6 runs (97 to 102 atoms): 253 to 795 s each on 16 vCPUs (AMD EPYC, Intel Xeon).", "r²SCAN response to a field in VASP, 4 runs (97 to 102 atoms): 1,482 to 2,244 s each on 16 vCPUs (AMD EPYC, Intel Xeon).", "r²SCAN response to a field in VASP (again, by damped steps, as the Born charges had missed their sum rule), 2 runs (100 to 102 atoms): 2,080 to 2,965 s each on 16 vCPUs (AMD EPYC).", "r²SCAN+rVV10 force constants in VASP, 4 runs (97 to 102 atoms): 522 to 708 s each on 16 vCPUs (AMD EPYC, Intel Xeon).", "r²SCAN+rVV10 elastic constants in VASP, 5 runs (97 to 102 atoms): 765 to 1,140 s each on 16 vCPUs (AMD EPYC).", "HSE06 levels in VASP, 4 runs (97 to 102 atoms): 124 to 203 s each on 16 vCPUs (AMD EPYC, Intel Xeon).", "r²SCAN optical spectrum in VASP, 4 runs (97 to 102 atoms): 416 to 919 s each on 16 vCPUs (AMD EPYC).", "r²SCAN+rVV10 elastic constants in VASP, with no result: 1,124 s on 16 vCPUs (AMD EPYC)."]}